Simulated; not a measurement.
{"formula": "V2CoIr5", "space_group": "Pbam", "property": "magnetic ground state among collinear orders", "method": {"name": "r²SCAN", "program": "dft", "known_error": "On metals of V to Ni other than oxides and halides in our tests, it told rightly whether a magnet has a net moment or is an antiferromagnet in 82 of 96, made strong magnets' net moments 14% too large on average, and gave moments to 13 of 22 that have no magnetic order. Its competing phases and elements may have used any of our builds. Put on one zero, their energies agreed within 0.13 meV per atom in nine of ten, but about one magnetic run in fifty ended in another state."}, "notes": ["The moments are spins alone, and a site's is that within a sphere whose radius is about 0.4 of its atom's shortest bond.", "The values with spin–orbit coupling rest on a further run, with no atom moved and the spins started along c. All the others leave it out.", "r²SCAN puts the magnetic metals Cr, Fe and Co too low in energy beside many of their compounds, so one that has been made can seem unstable, most of all where that element is among its competing phases.", "Plain r²SCAN's moments in the antiferromagnetic metals that we tested were about right where the measured ones are large, but 1 to 2 μB too high where those are about 2 μB or less. Plain r²SCAN also gives moments, small or large, to many metals that have no magnetic order."], "caution": "Some of these results are doubtful; see the notes after them.", "values": {"magnetic_order": "antiferromagnetic", "kind_of_order_is_decided_in_this_method": true, "net_moment_μB_per_formula_unit": 0.0, "site_moments_μB": {"V": [0.08, -0.08, 0.03, -0.03], "Co": [1.28, -1.28]}, "with_spin_orbit": {"sizes_of_spin_moments_μB": {"Co": 1.29}}, "without_it_on_the_same_k_points": {"sizes_of_spin_moments_μB": {"Co": 1.32}}, "list_of_orders": [{"order": "the ground state's order (spins opposed in none of the Co–Co pairs at 3.78 Å, all at 5.32 Å and half at 5.94 Å)", "energy_meV_per_magnetic_atom": -34}, {"order": "spins opposed in all of the Co–Co pairs at 3.78 Å, all at 5.32 Å and half at 5.94 Å", "energy_meV_per_magnetic_atom": -8.8}, {"order": "parallel spins (1.0 μB on Co)", "energy_meV_per_magnetic_atom": 0}, {"order": "spins opposed in none of the Co–Co pairs at 3.78 Å, none at 5.32 Å and all at 5.94 Å (1.0 μB on Co)", "energy_meV_per_magnetic_atom": 5.4}]}, "structure": {"cell": {"a": 5.329, "b": 10.635, "c": 3.78}, "sites": [["V", "4g", 0.2505, 0.1227, 0], ["Co", "2b", 0, 0, 0.5], ["Ir", "2d", 0, 0.5, 0.5], ["Ir", "4g", 0.2337, 0.8802, 0], ["Ir", "4h", 0.0123, 0.2493, 0.5]], "relaxed_in": "r²SCAN", "starting_structure": "a calculated one from the Alexandria database"}, "ground_state": {"method": "r²SCAN", "program": "dft", "energy_above_hull_meV_per_atom": 34}, "notes_on_the_results": {"notes": ["By their coarse meshes of k-points, the list's energies can be several meV off.", "Spins are parallel out to 3.78 Å, and opposed in all of the Co–Co pairs at 5.33 Å and in half at 5.95 Å. The spins form (100) layers 2.7 Å apart, two up and two down.", "This is the lowest state found from nine collinear starts. The list's distances and energies, per Co, are from rougher runs with fewer k-points, on the structure relaxed from parallel spins. With the two compared states relaxed and with the full k-points, this state lies 34 meV per Co below parallel spins. The list leaves out further states, from +6.9 up."]}}